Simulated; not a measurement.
{"formula": "KCeMnTe3", "space_group": "Cmcm", "property": "magnetic ground state among collinear orders", "method": {"name": "r²SCAN+rVV10", "program": "dft", "known_error": "On compounds of Ce, Yb and the actinides in our tests, it told rightly whether a magnet has a net moment or is an antiferromagnet in 29 of 41, and gave moments to 30 of 43 that have no magnetic order. Its competing phases and elements may have used any of our builds. Put on one zero, their energies agreed within 0.13 meV per atom in nine of ten, but about one magnetic run in fifty ended in another state."}, "notes": ["The moments are spins alone, and a site's is that within a sphere whose radius is about 0.4 of its atom's shortest bond.", "The values with spin–orbit coupling rest on a further run, with no atom moved and the spins started along c. All the others leave it out. A small change in Ce's spin doesn't show that the coupling matters little.", "r²SCAN leaves the 4f electron of trivalent Ce at the Fermi level, which can make an insulator a metal. A partly filled 4f shell has several states in r²SCAN, and a calculation can end in one that is up to 0.1 eV per atom above the lowest.", "The moment on Ce is the spin alone, without the orbital moment, which opposes the spin and is usually larger."], "caution": "Some of these results are doubtful; see the notes after them.", "values": {"magnetic_order": "antiferromagnetic", "kind_of_order_is_decided_in_this_method": true, "net_moment_μB_per_formula_unit": 0.0, "site_moments_μB": {"Ce": [1.04, -1.04], "Mn": [4.28, -4.28]}, "with_spin_orbit": {"sizes_of_spin_moments_μB": {"Ce": 1.03, "Mn": 4.28}}, "without_it_on_the_same_k_points": {"sizes_of_spin_moments_μB": {"Ce": 1.04, "Mn": 4.28}}, "list_of_orders": [{"order": "the ground state's order (spins opposed in all of the Mn–Mn pairs at 4.56 Å, none at 6.15 Å, all of the Ce–Ce pairs at 6.06 Å and half of the Ce–Mn pairs at 7.69 Å)", "energy_meV_per_magnetic_atom": -13.2}, {"order": "spins opposed in all of the Mn–Mn pairs at 4.56 Å, all at 6.15 Å, none of the Ce–Ce pairs at 6.06 Å and all of the Ce–Mn pairs at 7.69 Å", "energy_meV_per_magnetic_atom": -8.7}, {"order": "spins opposed in all of the Mn–Mn pairs at 4.56 Å, all at 6.15 Å, none of the Ce–Ce pairs at 6.06 Å and none of the Ce–Mn pairs at 7.69 Å", "energy_meV_per_magnetic_atom": -8.5}, {"order": "parallel spins", "energy_meV_per_magnetic_atom": 0}, {"order": "Ce opposed to Mn (spins opposed in none of the Mn–Mn pairs at 4.56 Å, none at 6.15 Å, none of the Ce–Ce pairs at 6.06 Å and all of the Ce–Mn pairs at 7.69 Å)", "energy_meV_per_magnetic_atom": 14.3}]}, "structure": {"cell": {"a": 4.538, "b": 15.238, "c": 12.098}, "sites": [["K", "4c", 0, 0.2508, 0.25], ["Ce", "4a", 0, 0, 0], ["Mn", "4c", 0, 0.5354, 0.25], ["Te", "4c", 0, 0.9297, 0.25], ["Te", "8f", 0, 0.3632, 0.5673]], "relaxed_in": "r²SCAN+rVV10", "starting_structure": "a calculated one from the Open Quantum Materials Database"}, "ground_state": {"method": "r²SCAN+rVV10", "program": "dft", "energy_above_hull_meV_per_atom": 11}, "notes_on_the_results": {"notes": ["By their coarse meshes of k-points, the list's energies can be several meV off.", "Mn spins are opposed in all of the Mn–Mn pairs at 4.54 Å and in none at 6.14 Å. Ce spins are opposed in all of the Ce–Ce pairs at 4.54 Å and in all at 6.05 Å.", "This is the lowest state found from ten collinear starts. The list's distances and energies, per Ce or Mn atom, are from rougher runs with fewer k-points, on the structure relaxed from parallel spins. With the two compared states relaxed and with the full k-points, this state lies 13.1 meV per Ce or Mn atom below parallel spins. The list leaves out further states, from −4.1 up.", "Beside the open 4f shell of trivalent Ce, the gap in r²SCAN+rVV10 usually opens at the 4f levels, and one of this size was typically a third of HSE06's in our tests."]}}